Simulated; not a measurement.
{"film": "amorphous InGaZnO₄ (cooled at 3 K/ps)", "defect": "one added H", "method": "Plane-wave PAW DFT in VASP 6.6.1, with the potentials In_d, Ga_d_GW, Zn, O and H, at 450 eV, in a periodic amorphous cell of about 72 metal atoms, made self-consistent at the one k-point (¼, ¼, ¼). Each run begins with a rough one in PBEsol, which in a charged cell gives a BRMIX warning, as it starts from neutral atoms. Every run is a single point at a structure that r²SCAN relaxed in our DFT code, in a cell that a learned potential had quenched. A defect's structure is a minimum from a search about one site. It needn't be the lowest there, nor its charge the stable one. The cell has one defect for about 100 O, and a uniform background cancels any charge. Its O are matched to the perfect film's by the least movement, which also names any vacant site, and a distance from the defect is from the nearest of that site and its H. r²SCAN and LAK are meta-GGAs, and HSE06 is a screened hybrid. A quadrupole coupling, as NMR sees it, is C_Q = eQV_zz/h, where V_zz is the largest principal value in size of the electric field gradient at the nucleus, with the atoms at rest and no spin. η is that tensor's asymmetry, from 0 to 1, and near 1 the sign of C_Q means little. Q is 2.85783 for ²H, −25.58 for ¹⁷O, 772 for ¹¹⁵In, 107 for ⁷¹Ga and 122 for ⁶⁷Zn, in mb (Pyykkö, Mol. Phys. 116, 1328, 2018), the last good to 8%. The cores are frozen, so their polarisation is left out. The atoms described are any H, any hydroxyl's O, the nearest metal to any H on metal and, where electrons are trapped, the nearby metal or pair of metals whose spheres gain most s electrons in r²SCAN. Beside an H, those must also match the metals that hold the electrons in our DFT code. If that leaves no O or no metal, the most changed one is added, which is that within 4 Å whose 1s level the defect moves most, up or down. In, Ga and Zn count as bonded to O within 2.65, 2.35 and 2.5 Å, and to H within 2.45, 2.2 and 2.25, and H to O within 1.3.", "film's_making": "The film is modelled by 8 cubic, periodic and stoichiometric cells of 168 atoms, with no surface and no hydrogen of their own. A learned potential cooled each from a melt, at 3 K/ps from 1,900 to 700 K, at no pressure. r²SCAN relaxed the cells to zero pressure, though a cube keeps a shear stress of about 1 GPa, and aged them: it put a vacancy (neutral, and +2) or a proton at each O, or a hydride beside each metal atom, relaxed, undid that and relaxed again, and kept any form that was over 0.04 eV lower with no O–O or metal–metal bond. A wider search can still find lower ones. A sputtered or ALD film isn't made so, and its structure may differ.", "known_errors": "Against PySCF's r²SCAN with all electrons in 11 small molecules, the gradients at In, Ga and Zn were on average 10 to 12% too small with the usual potentials, and 2 to 4% with semicore ones, which free the next s and p shells. With either they were about 4% too small at O, and 3% too large at H. In four cells of amorphous InGaZnO₄, semicore potentials raised In's by 10%, Ga's by 9% and Zn's by 4%. No value here is corrected for that. In five defects' cells with the usual potentials, a cutoff of 600 eV or four k-points moved an element's in r²SCAN by under 1% on average. No larger cell was tried, and no second code has repeated a film.", "lab_check": "Against seven measured couplings of Zn, Ga and O in crystalline oxides and hydroxides, r²SCAN's median miss was 20%, which misses our bar of 15%, LAK's 20% and HSE06's 18%. r²SCAN's were 20 to 26% too small at three Ga, 43% at the one Zn, and up to 17% too large at three O. With semicore potentials, which we tried afterwards, its median miss was 18%. We found none at In or H, or in a film.", "series": "Quadrupole couplings: added H atoms in amorphous InGaZnO₄ (cooled at 3 K/ps)", "cell": {"name": "cell 4, site 88", "atoms_with_no_defect": "In24 Ga24 Zn24 O96", "side_Å": 12.76, "film's_density_g/cm³": 5.88}, "charge": "−1", "hydrogen_is": "H on metal", "atoms_within_4_Å_of_the_defect_or_described_below,_by_their_numbers_in_this_cell,_xyz_in_Å": "H 168: 0.00 0.00 0.00; Zn 62: 0.57 -1.19 -0.79; O 138: -0.67 -0.23 2.28; Ga 30: -0.56 2.37 -0.34; O 166: -2.26 1.34 -0.15; Ga 40: -2.35 -0.04 -1.36; O 84: 0.83 2.06 -1.56; O 136: -1.03 0.19 -2.63; O 130: 2.61 1.06 0.68; In 6: 0.96 1.09 2.55; O 89: -0.11 2.60 1.40; Ga 47: 2.42 1.27 -1.13; O 126: -2.44 -1.62 -0.47; O 88: 2.14 -0.35 -2.06; Zn 51: -2.27 0.81 1.77; O 134: 2.17 -2.11 0.18; O 100: -0.11 -2.44 -2.13; O 110: 2.40 -0.45 2.93; Ga 33: -0.75 -1.37 -3.56; In 4: 3.62 -0.81 1.18; In 9: -0.70 -1.95 3.35; In 11: -0.57 2.19 -3.29", "about_this_form": ["This form came from a search for H on metal, which usually isn't the lowest at this charge: in r²SCAN a hydroxyl beside a metal–metal bond is often lower.", "The film doesn't go back once this defect is undone, so its changes include a lasting rearrangement."], "nuclei": [{"nucleus": "²H of atom 168", "is": "an H on metal", "neighbours_(and_how_many_O_each_metal_has)": "Zn at 1.54 Å (3 O); nearest O at 2.39 and 2.63 Å", "C_Q_MHz": {"r²SCAN": 0.076, "LAK": 0.079, "HSE06": 0.077}, "η": {"r²SCAN": 0.07, "LAK": 0.07, "HSE06": 0.07}}, {"nucleus": "¹⁷O of atom 88", "is": "the most changed O within 4 Å", "neighbours_(and_how_many_O_each_metal_has)": "Ga at 1.89 Å (4 O), In at 2.09 Å (6 O), Zn at 2.18 Å (3 O), In at 2.18 Å (6 O)", "from_the_defect_Å": 2.99, "in_the_perfect_film": "Ga at 1.84 Å (4 O), In at 2.06 Å (6 O), In at 2.12 Å (6 O)", "moved_from_there_Å": 0.09, "in_the_perfect_film_in_r²SCAN": {"C_Q_MHz": 5.12, "η": 0.48}, "C_Q_MHz": {"r²SCAN": 3.68, "LAK": 3.5, "HSE06": 3.81}, "η": {"r²SCAN": 0.51, "LAK": 0.54, "HSE06": 0.5}}, {"nucleus": "⁶⁷Zn of atom 62", "is": "the nearest metal to an H on metal", "neighbours": "O at 1.96, 2.09 and 2.18 Å; H at 1.54 Å; nearest metal Ga at 3.07 Å", "from_the_defect_Å": 1.54, "in_the_perfect_film": "O at 2.00, 2.07, 2.09, 2.22 and 2.27 Å; nearest metal Ga at 2.74 Å", "moved_from_there_Å": 1.2, "in_the_perfect_film_in_r²SCAN": {"C_Q_MHz": -20.0, "η": 0.64}, "C_Q_MHz": {"r²SCAN": -36.1, "LAK": -36.5, "HSE06": -37.5}, "η": {"r²SCAN": 0.67, "LAK": 0.68, "HSE06": 0.65}}], "other_atoms_within_4_Å": {"columns": "the atom (and its neighbours), its distance from the defect in Å, C_Q in MHz in the perfect film in r²SCAN, the same here in r²SCAN, LAK and HSE06, and η here in r²SCAN", "rows": ["O 138 (In2Zn) 2.39 5.96 6.13 5.76 6.37 0.46", "Ga 30 (4 O) 2.46 -25.0 29.4 29.6 30.4 0.94", "O 166 (Ga2Zn2, was Ga2Zn) 2.63 5.47 2.54 2.48 2.61 0.69", "Ga 40 (4 O) 2.71 10.8 11.1 11.2 11.5 0.48", "O 84 (InGa2) 2.71 5.38 5.71 5.40 5.87 0.46", "O 136 (InGa2) 2.83 6.19 6.21 5.88 6.37 0.21", "O 130 (In2GaZn) 2.89 -2.27 2.83 2.61 2.98 0.67", "In 6 (6 O) 2.94 110 218 218 230 0.57", "O 89 (InGaZn) 2.95 5.70 5.34 5.03 5.51 0.55", "Ga 47 (4 O) 2.96 11.3 -13.0 -13.0 -13.5 0.35", "O 126 (In2Ga, was In2GaZn) 2.96 -2.49 4.77 4.41 5.01 0.56", "Zn 51 (4 O) 2.99 31.4 18.5 18.9 18.8 0.72", "O 134 (In2GaZn) 3.03 -2.53 2.65 2.49 2.79 0.87", "O 100 (In2GaZn) 3.24 2.10 2.16 2.05 2.21 0.38", "O 110 (In2Zn2) 3.82 -1.45 -1.69 -1.59 -1.84 0.27", "Ga 33 (4 O) 3.89 -15.0 -17.2 -17.4 -17.8 0.66", "In 4 (6 O) 3.89 231 206 205 218 0.79", "In 9 (5 O) 3.94 295 263 262 279 0.23", "In 11 (6 O) 3.99 155 161 160 169 0.53"]}, "run_times": ["r²SCAN ground state, with core levels and field gradients, in VASP, 2 runs (168 to 169 atoms): 634 to 926 s each on 16 vCPUs (AMD EPYC).", "LAK ground state, with core levels and field gradients, in VASP (169 atoms): 684 s on 16 vCPUs (AMD EPYC).", "HSE06 ground state, with core levels and field gradients, in VASP (169 atoms): 3,815 s on 16 vCPUs (AMD EPYC)."]}